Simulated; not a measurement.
{"formula": "BN", "space_group": "Fmm2", "property": "vacancy", "of": {"defect": "N vacancy", "charge": 0}, "method": {"name": "r²SCAN+rVV10 supercell, relaxed in a fixed cell", "program": "dft", "known_error": "In 25 pure metals the vacancy's energy was 0.3 eV from the measured one on average and up to 1.1 eV off, and five vacancies other than O's in compounds with a gap were 0.2 to 1.1 eV too low; no alloy or metallic compound was checked, and of magnetic compounds only two oxides, whose O vacancies were 0.3 and 0.9 eV too high."}, "notes": ["Only the neutral defect was calculated, though in a crystal with a gap a charged one may cost less.", "The remaining notes are on the crystal's structure and ground state.", "The gap in r²SCAN+rVV10 is typically 20 to 30% too narrow, by our tests."], "values": {"formation_energy_with_its_atom_put_in_its_element_eV": null, "element_as": null, "change_of_net_moment_muB": null}, "structure": {"cell": {"a": 2.502, "b": 6.587, "c": 4.327}, "sites": [["B", "4a", 0, 0, 0], ["N", "4a", 0, 0, 0.3335]], "relaxed_in": "r²SCAN+rVV10", "starting_structure": "a calculated one from the Materials Project"}, "ground_state": {"method": "r²SCAN+rVV10", "program": "dft", "energy_above_hull_meV_per_atom": 0, "magnetic_order": "none"}, "notes_on_the_results": {"notes": ["Its energy isn't settled. Of the 33 atoms over 5.0 Å away, it moves 19 by more than the 0.5 Å that is allowed. The largest such move is B's 0.73 Å, so the supercell may be too small for it, or the crystal unstable. The crystal itself has a lower form, into which the defect lets it relax. With the atom put back, the supercell of 96 atoms relaxes to 2 meV per atom under the crystal, or 0.23 eV in all. There N has moved furthest, by 0.34 Å, and to within 0.1 Å the space group is P-6m2. In a supercell of 96 atoms that repeats every 10.0 Å, the calculation gave 8.13 eV for the vacancy, against N₂ molecules. The vacancy is set against the supercell relaxed without it, which lies 0.23 eV under the undistorted crystal. The cell's net moment changed by 1.00 μB. A lone vacancy's energy in this crystal may be very different, so nothing here counts as a value. A learned potential (PET-OMat) gave DFT its first guess."]}, "run_times": {"this_property": ["The learned potential PET-OMat, relaxations of a supercell with a vacancy (95 atoms, 1 defect position): 1.8 min on 16 vCPUs (AMD EPYC).", "r²SCAN+rVV10 relaxation in a fixed cell, 5 runs (2×2×2 k-mesh): from 20 s (95 atoms, 7 steps) to 27 s (96 atoms, 7 steps) on 16 vCPUs (AMD EPYC), summing to 2.0 min.", "r²SCAN+rVV10 single point, 7 runs: from 17 s (95 atoms, 2×2×2 k-mesh, spin-polarised) to 29 s (95 atoms, 16 k-points, spin-polarised) on 16 vCPUs (AMD EPYC), summing to 2.4 min.", "r²SCAN+rVV10 single point, 2 runs (2 atoms): 4 s (384 k-points) and 5 s (768 k-points) on 4 vCPUs (AMD EPYC).", "Together these used 1.7 vCPU-hours.", "Its runs, timed or not, include those on the perfect crystal, but not any shared ones behind its element's energy."]}}